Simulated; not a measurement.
{"formula": "NiCO3", "space_group": "R-3c", "property": "relaxed structure and ground state", "method": {"name": "r²SCAN", "program": "dft", "in_general": "The crystal is relaxed with density functional theory in a plane-wave PAW code, using r²SCAN, a meta-GGA functional, with spin. DFT starts from a learned potential's guess (PET-MAD or PET-OMat) where that lies near the starting structure, and from the starting structure too where the guess goes far. A few collinear magnetic orders are tried wherever a moment survives, and the relaxation keeps the starting symmetry unless such an order lowers it. All this is at 0 K, for perfectly ordered crystals, without zero-point energy, spin–orbit coupling, a Hubbard U or long-range dispersion forces."}, "structure": {"cell": {"a": 4.593, "c": 14.64}, "sites": [["Ni", "6b", 0, 0, 0], ["C", "6a", 0, 0, 0.25], ["O", "18e", 0.2796, 0, 0.25]], "relaxed_in": "r²SCAN", "starting_structure": "a measured one from the Crystallography Open Database", "before_relaxation": {"space_group": "R-3c", "cell": {"a": 4.612, "c": 14.735}, "sites": [["Ni", "6b", 0, 0, 0], ["C", "6a", 0, 0, 0.25], ["O", "18e", 0.2799, 0, 0.25]]}}, "values": {"volume_Å3_per_atom": 8.92, "density_g_per_cm3": 4.42, "formation_energy_eV_per_atom": -1.409, "cohesive_energy_eV_per_atom": 5.57, "band_gap_eV": 3.05, "least_direct_gap_eV": 3.08, "magnetic_order": "antiferromagnetic", "net_spin_moment_μB_per_formula_unit": 0.0, "largest_atomic_spin_moment_μB": 1.67}, "measured": ["Measured at an unlisted temperature: a = 4.612 Å and c = 14.735 Å (Pertlik, Acta Crystallographica C, 1986; COD 9007712). The relaxed volume is 1.5% smaller. In the measured cell, the relaxed fractional coordinates put every atom within 0.01 Å of its measured place."], "notes_on_the_results": {"notes": ["Relaxed NiCO₃: space group R-3c, 10 atoms in the primitive cell, 8.92 Å³ per atom, 4.42 g/cm³", "Neighbours: Ni has 6 O at 2.07 Å [NiO₆ octahedron]. C has 3 O at 1.28 Å. O has 1 C at 1.28 Å and 2 Ni at 2.07 Å. The shortest Ni–Ni distance is 3.60 Å.", "Formation energy: −1.409 eV per atom, from ferromagnetic fcc Ni (space group Fm-3m), graphite (space group P6_3/mmc) and O₂ molecules.", "Cohesive energy: 5.57 eV per atom, from free atoms. The elements' own are Ni 4.65, C 7.61, O 2.84. The calculated values leave out spin–orbit coupling.", "Magnetism: antiferromagnetic, with no net moment. Spins are opposed in all of the Ni–Ni pairs at 3.60 Å and in none at 4.59 Å. The spins form alternating (001) layers, 2.4 Å apart. The moments within atomic spheres, whose radii are about 0.4 of each atom's shortest bond and so grow with it, are Ni ±1.67 μB.", "This is the lowest state found from seven collinear starts. On the structure relaxed from parallel spins, rougher runs with fewer k-points give the states these energies in meV per Ni, by the share of Ni–Ni pairs that are opposed: this order (all at 3.60 Å and none at 4.59 Å), −8.9; 2/3 at 3.60 Å and 2/3 at 4.59 Å, −5.1; half at 3.60 Å and none at 4.59 Å, −4.4; half at 3.60 Å and 2/3 at 4.59 Å, −2.3; parallel, 0. With the full k-points, and relaxed only where that promised a gain, this state lies 8.9 meV per Ni below parallel spins. This order promised next to none, so its structure is the one to which the parallel start relaxed. The list leaves out further states, from +0.7 up.", "Band gap (r²SCAN): 3.05 eV, indirect, from a point near k = (0.2, 0.2, 1) to a point near k = (0.07, 0.36, 0.44). The least direct gap is 3.08 eV, at the zone-boundary point k = (0, 0.5, 1). Here k is in the reciprocal axes of the conventional cell."]}, "run_times": {"this_calculation": ["r²SCAN single point, 12 runs: from 2 s (10 atoms, 108 k-points, light settings) to 18 s (10 atoms, 448 k-points, spin-polarised) on 4 vCPUs (AMD EPYC), summing to 1.7 min.", "r²SCAN relaxation (10 atoms, 100 k-points, spin-polarised, 5 steps): 84 s on 4 vCPUs (Intel Xeon).", "r²SCAN single point with band energies, 2 runs (10 atoms, 448 k-points, spin-polarised): 8 s (bands at 141 k-points) and 8 s (bands at 104 k-points) on 16 vCPUs (AMD EPYC).", "Together these used 17 vCPU-minutes."]}}